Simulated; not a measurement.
{"material": "amorphous Ga₀.₇Mg₀.₃O₁.₁₆N₀.₁₃ on Si", "family": "amorphous insulators on silicon, germanium and other cubic channels", "design": {"channel": "Si", "host": "Ga", "guest": "Mg", "share": 0.3, "nitrogen": 0.1}, "what": "one cell of amorphous Ga₀.₇Mg₀.₃O₁.₁₆N₀.₁₃", "formula": "Ga39Mg17N7O65", "method": "Quenched from the melt with the learned potential PET-MAD, which also gave the vibrations, and relaxed with its cell in r²SCAN (our DFT code). The gap with vibrations is from one snapshot, so its difference from the gap at rest is noisy. A gap is at Γ. It passes over one filled level for every 20 anions, and up to as many empty ones that are spread over fewer than ten atoms. The optical permittivity is from r²SCAN in VASP.", "check_against_measurements": {"summary": "This method failed its check, against internal photoemission from one group on 12 channels and photoemission from seven groups on silicon. Between channels, a change in the insulator's conduction edge over the channel's valence edge was 0.68 eV off (root mean square), where 0.5 was allowed and predicting no change gives 0.70. A change of insulator was 0.69 eV off for electrons, against 0.64, and 0.87 for holes, against 0.92. Without silica, both were about twice as far off as predicting no change. Against internal photoemission, the conduction edges of insulators other than silica lay 0.5 eV too low on silicon, on average, and 0.5 eV too high on germanium. Barriers for holes were 0.7 eV too high on average, and Al₂O₃'s and HfO₂'s on silicon 0.9 to 2.3 eV too high. Nine of the alloy channels weren't compared, SiGe among them. The channel's gap, which the barrier for electrons subtracts, is unchecked, as are the density, the permittivity and the bonds.", "properties": {}}, "caveats": ["By our own rule, a cell is partly crystallised if its cations' strongest Bragg peak is over half a perfect crystal's. Glassy ones have 0.15 to 0.4 of it, and some lie between.", "The hybrid's gaps of these glasses can miss those of real films by about 2 eV either way. Silica's is 9.9 eV against a measured 8.9 (Afanas'ev and Stesmans, 2000)."], "quench_ps": 14.7, "partly_crystallised": false, "density_g_cm3": 4.454, "optical_permittivity_zz": 3.383, "gap_ev": {"r2scan": 2.626, "hse06": 3.673, "dielectric_dependent_pbe0": 4.845, "dielectric_dependent_pbe0_with_vibrations": 4.654}, "cations": {"Ga": {"anions_around": 4.179, "median_bond_angstrom": 1.873}, "Mg": {"anions_around": 4.647, "median_bond_angstrom": 2.041}}, "largest_force_left_ev_angstrom": 0.057, "structure_from_learned_potential": {"lattice_angstrom": [[11.695, 0.0, 0.0], [0.0, 11.695, 0.0], [0.0, 0.0, 11.695]], "sites_fractional": [["O", 0.0581, 0.8769, 0.5401], ["Mg", 0.3161, 0.6981, 0.6713], ["O", 0.4628, 0.544, 0.082], ["Ga", 0.5802, 0.0586, 0.9059], ["O", 0.1731, 0.3133, 0.6275], ["O", 0.0919, 0.352, 0.9905], ["O", 0.0224, 0.0386, 0.2541], ["O", 0.3985, 0.426, 0.2803], ["Ga", 0.1999, 0.1971, 0.5153], ["Ga", 0.8575, 0.0965, 0.5294], ["O", 0.3215, 0.7829, 0.5297], ["O", 0.2285, 0.3047, 0.402], ["O", 0.798, 0.6897, 0.1086], ["O", 0.3816, 0.3126, 0.0187], ["Mg", 0.3962, 0.335, 0.4295], ["O", 0.6932, 0.7959, 0.3289], ["Ga", 0.4468, 0.3955, 0.1325], ["N", 0.1217, 0.9986, 0.7706], ["Ga", 0.8007, 0.7117, 0.6296], ["Ga", 0.0339, 0.6368, 0.2577], ["Ga", 0.8129, 0.7978, 0.2243], ["Ga", 0.5268, 0.5193, 0.5886], ["Mg", 0.9281, 0.7004, 0.9898], ["Ga", 0.1436, 0.5882, 0.8092], ["Ga", 0.2798, 0.7126, 0.0018], ["Ga", 0.864, 0.0604, 0.2543], ["O", 0.5657, 0.8011, 0.1259], ["Ga", 0.7259, 0.2001, 0.7478], ["Mg", 0.2407, 0.2922, 0.932], ["Ga", 0.5118, 0.5635, 0.9305], ["O", 0.1957, 0.1331, 0.9714], ["O", 0.3706, 0.2029, 0.558], ["O", 0.5663, 0.2512, 0.7584], ["N", 0.6577, 0.5579, 0.2731], ["Ga", 0.8644, 0.3184, 0.2353], ["O", 0.5903, 0.3286, 0.1655], ["O", 0.8175, 0.4122, 0.1105], ["O", 0.4402, 0.0385, 0.0901], ["O", 0.4008, 0.6627, 0.3122], ["Ga", 0.6618, 0.7971, 0.9987], ["Mg", 0.0707, 0.1546, 0.1097], ["O", 0.259, 0.5395, 0.7172], ["N", 0.1577, 0.7401, 0.7548], ["O", 0.9234, 0.5289, 0.2995], ["Ga", 0.2987, 0.3983, 0.6693], ["Ga", 0.8022, 0.5492, 0.1907], ["Ga", 0.3248, 0.0374, 0.9825], ["Ga", 0.6277, 0.4017, 0.3018], ["O", 0.2143, 0.1619, 0.2067], ["Ga", 0.6913, 0.3078, 0.5043], ["O", 0.0133, 0.2783, 0.2221], ["O", 0.251, 0.0529, 0.4459], ["O", 0.9508, 0.768, 0.2895], ["Mg", 0.2148, 0.8913, 0.4894], ["O", 0.599, 0.023, 0.2647], ["Mg", 0.5241, 0.6501, 0.1938], ["O", 0.0143, 0.2394, 0.7955], ["O", 0.7887, 0.1827, 0.1935], ["Mg", 0.7994, 0.9169, 0.7692], ["Ga", 0.1424, 0.8661, 0.8551], ["O", 0.7838, 0.3255, 0.8441], ["Ga", 0.4895, 0.2838, 0.9028], ["Ga", 0.042, 0.7521, 0.6438], ["Mg", 0.4521, 0.7704, 0.4343], ["O", 0.5491, 0.9162, 0.4789], ["O", 0.9241, 0.3978, 0.6028], ["O", 0.6355, 0.665, 0.9208], ["O", 0.6855, 0.82, 0.6776], ["Ga", 0.4919, 0.9294, 0.1889], ["O", 0.2581, 0.6926, 0.1493], ["O", 0.3921, 0.886, 0.3019], ["N", 0.75, 0.1939, 0.5898], ["O", 0.9984, 0.5183, 0.8348], ["O", 0.4726, 0.0297, 0.6516], ["O", 0.0283, 0.8365, 0.9721], ["Ga", 0.0692, 0.1099, 0.8663], ["O", 0.997, 0.6103, 0.5896], ["O", 0.563, 0.3045, 0.4077], ["O", 0.4274, 0.105, 0.8684], ["Ga", 0.0173, 0.2758, 0.6407], ["Ga", 0.2928, 0.5494, 0.2693], ["O", 0.165, 0.8835, 0.324], ["O", 0.9058, 0.7859, 0.7166], ["Ga", 0.6747, 0.65, 0.4039], ["O", 0.4627, 0.7907, 0.7203], ["O", 0.5288, 0.5487, 0.745], ["N", 0.8286, 0.9989, 0.4002], ["O", 0.8008, 0.8513, 0.9362], ["Mg", 0.9033, 0.5092, 0.4656], ["Ga", 0.5507, 0.8972, 0.6383], ["Ga", 0.4315, 0.1737, 0.707], ["O", 0.012, 0.6008, 0.1009], ["Ga", 0.1807, 0.0415, 0.2988], ["O", 0.5626, 0.9006, 0.9132], ["Ga", 0.9192, 0.5233, 0.699], ["Ga", 0.6748, 0.9484, 0.3841], ["Ga", 0.4253, 0.835, 0.8675], ["O", 0.5571, 0.6564, 0.51], ["O", 0.9676, 0.0853, 0.9905], ["O", 0.5805, 0.4187, 0.9218], ["Mg", 0.614, 0.158, 0.1625], ["Ga", 0.036, 0.0093, 0.6399], ["O", 0.1944, 0.4454, 0.19], ["O", 0.4023, 0.6808, 0.9076], ["Ga", 0.1143, 0.4898, 0.0594], ["N", 0.287, 0.8774, 0.9421], ["O", 0.881, 0.0082, 0.6587], ["Mg", 0.4219, 0.0493, 0.4897], ["Mg", 0.7021, 0.3347, 0.0082], ["O", 0.7746, 0.5843, 0.7287], ["Ga", 0.2744, 0.7743, 0.2823], ["Mg", 0.6086, 0.6915, 0.7587], ["O", 0.7084, 0.0575, 0.8145], ["O", 0.7812, 0.3616, 0.3684], ["Mg", 0.951, 0.3565, 0.8935], ["Ga", 0.913, 0.9404, 0.0109], ["O", 0.3481, 0.3008, 0.7895], ["O", 0.6587, 0.4343, 0.5893], ["Ga", 0.1634, 0.3062, 0.2637], ["Mg", 0.9947, 0.8998, 0.377], ["Mg", 0.6686, 0.4403, 0.7651], ["O", 0.3947, 0.447, 0.5526], ["O", 0.8028, 0.6466, 0.4894], ["O", 0.6086, 0.1883, 0.9926], ["O", 0.8309, 0.938, 0.1502], ["O", 0.171, 0.638, 0.3361], ["O", 0.1988, 0.5795, 0.9573], ["N", 0.0343, 0.1447, 0.5433]]}, "structure_after_r2scan": {"lattice_angstrom": [[11.502, -0.032, -0.011], [-0.032, 11.653, 0.242], [-0.011, 0.242, 11.882]], "sites_fractional": [["O", 0.0627, 0.8795, 0.5426], ["Mg", 0.3232, 0.6952, 0.6797], ["O", 0.4686, 0.5425, 0.088], ["Ga", 0.5855, 0.0604, 0.9048], ["O", 0.1679, 0.318, 0.6219], ["O", 0.0878, 0.3441, 0.9949], ["O", 0.0221, 0.0363, 0.2634], ["O", 0.3976, 0.4222, 0.2794], ["Ga", 0.1961, 0.197, 0.5176], ["Ga", 0.8547, 0.095, 0.5262], ["O", 0.3258, 0.7796, 0.5359], ["O", 0.2239, 0.3033, 0.4003], ["O", 0.7916, 0.6902, 0.1129], ["O", 0.3799, 0.3175, 0.0143], ["Mg", 0.3908, 0.3383, 0.4335], ["O", 0.69, 0.7939, 0.3293], ["Ga", 0.4407, 0.3913, 0.1328], ["N", 0.118, 0.9979, 0.7713], ["Ga", 0.8028, 0.7188, 0.6294], ["Ga", 0.0296, 0.6367, 0.2504], ["Ga", 0.8082, 0.7979, 0.2233], ["Ga", 0.5232, 0.5229, 0.5843], ["Mg", 0.9209, 0.7052, 0.9909], ["Ga", 0.1441, 0.5868, 0.8143], ["Ga", 0.2792, 0.7094, 0.0033], ["Ga", 0.8632, 0.0593, 0.2517], ["O", 0.5646, 0.7955, 0.1253], ["Ga", 0.7324, 0.2043, 0.7485], ["Mg", 0.2407, 0.2958, 0.9268], ["Ga", 0.5143, 0.5653, 0.9398], ["O", 0.1991, 0.1341, 0.9649], ["O", 0.3633, 0.2048, 0.5652], ["O", 0.5701, 0.2576, 0.7572], ["N", 0.6544, 0.5514, 0.2838], ["Ga", 0.8579, 0.3127, 0.2317], ["O", 0.5837, 0.3223, 0.1679], ["O", 0.811, 0.4167, 0.1133], ["O", 0.4409, 0.0376, 0.0874], ["O", 0.3967, 0.6557, 0.319], ["Ga", 0.6632, 0.7927, 0.0014], ["Mg", 0.0745, 0.173, 0.0965], ["O", 0.2588, 0.536, 0.7252], ["N", 0.1638, 0.7408, 0.7631], ["O", 0.9194, 0.5307, 0.3059], ["Ga", 0.2937, 0.4002, 0.6675], ["Ga", 0.7962, 0.5465, 0.198], ["Ga", 0.3268, 0.0351, 0.9791], ["Ga", 0.6187, 0.3915, 0.3029], ["O", 0.2143, 0.1642, 0.2026], ["Ga", 0.6927, 0.3099, 0.5046], ["O", 0.0102, 0.2785, 0.2186], ["O", 0.256, 0.0553, 0.4421], ["O", 0.9511, 0.7694, 0.2847], ["Mg", 0.2217, 0.8909, 0.4876], ["O", 0.5997, 0.0181, 0.2579], ["Mg", 0.5221, 0.6455, 0.2027], ["O", 0.0129, 0.2397, 0.7912], ["O", 0.7879, 0.1791, 0.1805], ["Mg", 0.8007, 0.915, 0.7724], ["Ga", 0.1443, 0.8652, 0.8586], ["O", 0.7845, 0.3289, 0.8432], ["Ga", 0.4893, 0.288, 0.8999], ["Ga", 0.0484, 0.757, 0.6522], ["Mg", 0.4514, 0.77, 0.4325], ["O", 0.5443, 0.9211, 0.4772], ["O", 0.9241, 0.4073, 0.5994], ["O", 0.639, 0.666, 0.9185], ["O", 0.687, 0.8228, 0.6759], ["Ga", 0.4932, 0.9241, 0.1849], ["O", 0.2611, 0.69, 0.1503], ["O", 0.3936, 0.8772, 0.2964], ["N", 0.7643, 0.2027, 0.5946], ["O", 0.998, 0.5129, 0.8338], ["O", 0.4894, 0.04, 0.6486], ["O", 0.0317, 0.8369, 0.9778], ["Ga", 0.0704, 0.1093, 0.8632], ["O", 0.0086, 0.6161, 0.5985], ["O", 0.5555, 0.2954, 0.4165], ["O", 0.4299, 0.1012, 0.8635], ["Ga", 0.0101, 0.2776, 0.6365], ["Ga", 0.2892, 0.5458, 0.2685], ["O", 0.168, 0.8807, 0.3278], ["O", 0.9088, 0.7813, 0.7245], ["Ga", 0.6807, 0.6445, 0.4078], ["O", 0.4643, 0.796, 0.7252], ["O", 0.5233, 0.5513, 0.7358], ["N", 0.8245, 0.0016, 0.3996], ["O", 0.8053, 0.8495, 0.9398], ["Mg", 0.9303, 0.5332, 0.4722], ["Ga", 0.5499, 0.8989, 0.6343], ["Ga", 0.4338, 0.1756, 0.7089], ["O", 0.0057, 0.5976, 0.0994], ["Ga", 0.1816, 0.0417, 0.2984], ["O", 0.5666, 0.9018, 0.9163], ["Ga", 0.9179, 0.5244, 0.6997], ["Ga", 0.6717, 0.9458, 0.3812], ["Ga", 0.4288, 0.8357, 0.8694], ["O", 0.5612, 0.6612, 0.5085], ["O", 0.9703, 0.0879, 0.9896], ["O", 0.5807, 0.4231, 0.9185], ["Mg", 0.6095, 0.1541, 0.1554], ["Ga", 0.0353, 0.0085, 0.6392], ["O", 0.1935, 0.4427, 0.1869], ["O", 0.4024, 0.679, 0.9094], ["Ga", 0.1067, 0.4842, 0.0607], ["N", 0.2899, 0.876, 0.9443], ["O", 0.8774, 0.997, 0.6502], ["Mg", 0.428, 0.0642, 0.4929], ["Mg", 0.7032, 0.3368, 0.0068], ["O", 0.7707, 0.5854, 0.7239], ["Ga", 0.2717, 0.7691, 0.2816], ["Mg", 0.6109, 0.6885, 0.757], ["O", 0.7182, 0.0608, 0.8192], ["O", 0.7713, 0.3418, 0.3591], ["Mg", 0.9517, 0.3525, 0.8882], ["Ga", 0.9165, 0.9419, 0.0141], ["O", 0.3484, 0.3009, 0.7882], ["O", 0.6566, 0.437, 0.5823], ["Ga", 0.1616, 0.3025, 0.2634], ["Mg", 0.9945, 0.8957, 0.3785], ["Mg", 0.6622, 0.4397, 0.7586], ["O", 0.3883, 0.4507, 0.5497], ["O", 0.8126, 0.6585, 0.4911], ["O", 0.6069, 0.1912, 0.9882], ["O", 0.8312, 0.9395, 0.1492], ["O", 0.1648, 0.6307, 0.3331], ["O", 0.1965, 0.5758, 0.962], ["N", 0.0328, 0.1471, 0.5443]]}, "run_times": ["r²SCAN and HSE06 on the channel's crystal in our DFT code (8 atoms): 26 s on 16 vCPUs (Intel Xeon).", "melt, quench and vibrations of the glass with PET-MAD, 6 runs (128 atoms): 2,929 to 4,520 s each on 4 vCPUs (AMD EPYC).", "r²SCAN relaxation of the glass in our DFT code, 6 runs (128 atoms): 107 to 373 s each on 16 vCPUs (AMD EPYC, Intel Xeon).", "levels of the glass in our DFT code, once with HSE06 and twice with dielectric-dependent PBE0, 6 runs (128 atoms): 424 to 734 s each on 16 vCPUs (AMD EPYC, Intel Xeon).", "melt and quench of the insulator on the channel with PET-MAD, 10 runs (247 atoms): 825 to 1,395 s each on 16 vCPUs (AMD EPYC, Intel Xeon).", "r²SCAN relaxation of the stack in our DFT code, 10 runs (247 atoms): 130 to 752 s each on 16 vCPUs (AMD EPYC, Intel Xeon)."]}